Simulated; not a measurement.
{"series": "Ions by the loss of Br from PClₙBr, in the gas", "what_changes": "the number of Cl ligands, n", "about": "These values are gathered from the members' own records, and the series may have further members that aren't given here. A pair of members is compared in the methods that have both. The methods disagree on it if two put it in opposite orders, each by more than any stated margin, and it's otherwise too close to tell if one is within that margin. Signs are counted likewise. A percentage is null where the mean size is within the margin. Agreement between methods doesn't show that they're right.", "quantities": [{"quantity": "the threshold at 0 K of dissociative attachment, with the electron on what is lost, in eV", "methods_and_checks": ["A threshold is the least energy that an electron has to bring for the parts at rest, with no barrier or resonance calculated, and a negative one means that the step gives out energy. Single points in PySCF, in a triple-zeta basis with diffuse functions (quadruple zeta for CCSD(T)), on ωB97X-D3(BJ) structures, with a shared spin–orbit shift and, unless the value is vertical, zero-point energy. A member may never have been made. Each ion has the lowest form that any start reached. Other isomers weren't searched for, and may lie lower. Thresholds of attachment aren't checked against measurements."], "members": [{"member": "e⁻ + PBr → P + Br⁻", "ωB97M-V": -0.48, "PBE0-D3(BJ)": -0.36, "r²SCAN-D4": -0.38, "B2GP-PLYP-D3(BJ)": -0.53, "CCSD(T)": -0.66}, {"member": "e⁻ + PCl2Br → PCl2 + Br⁻", "ωB97M-V": -0.65, "PBE0-D3(BJ)": -0.65, "r²SCAN-D4": -0.71, "B2GP-PLYP-D3(BJ)": -0.68, "CCSD(T)": -0.7}], "agreement": {"margin": 0.05, "all methods": {"on_each_member's_sign": {"agree": 2, "disagree": 0}, "on_each_pair's_order": {"agree": 0, "disagree": 0, "too_close_to_tell": 1}}, "PBE0-D3(BJ) against ωB97M-V": {"on_each_member's_sign": {"agree": 2, "disagree": 0}, "on_each_pair's_order": {"agree": 1, "disagree": 0}, "mean_difference": 0.06, "mean_absolute_difference_as_percent_of_the_mean_size": 10.6, "mean_absolute_difference_in_changes_between_members_as_percent_of_their_mean_size": 70.6}, "r²SCAN-D4 against ωB97M-V": {"on_each_member's_sign": {"agree": 2, "disagree": 0}, "on_each_pair's_order": {"agree": 1, "disagree": 0}, "mean_difference": 0.02, "mean_absolute_difference_as_percent_of_the_mean_size": 14.2, "mean_absolute_difference_in_changes_between_members_as_percent_of_their_mean_size": 94.1}, "B2GP-PLYP-D3(BJ) against ωB97M-V": {"on_each_member's_sign": {"agree": 2, "disagree": 0}, "on_each_pair's_order": {"agree": 1, "disagree": 0}, "mean_difference": -0.04, "mean_absolute_difference_as_percent_of_the_mean_size": 7.1, "mean_absolute_difference_in_changes_between_members_as_percent_of_their_mean_size": 11.8}, "CCSD(T) against ωB97M-V": {"on_each_member's_sign": {"agree": 2, "disagree": 0}, "on_each_pair's_order": {"agree": 0, "disagree": 0, "too_close_to_tell": 1}, "mean_difference": -0.115, "mean_absolute_difference_as_percent_of_the_mean_size": 20.4, "mean_absolute_difference_in_changes_between_members_as_percent_of_their_mean_size": 76.5}}}, {"quantity": "the threshold at 0 K of dissociative ionisation, in eV", "methods_and_checks": ["A threshold is the least energy that an electron has to bring for the parts at rest, with no barrier or resonance calculated, and a negative one means that the step gives out energy. Single points in PySCF, in a triple-zeta basis with diffuse functions (quadruple zeta for CCSD(T)), on ωB97X-D3(BJ) structures, with a shared spin–orbit shift and, unless the value is vertical, zero-point energy. A member may never have been made. Each ion has the lowest form that any start reached. Other isomers weren't searched for, and may lie lower. The check that follows covers only the members that are marked as within it. On 16 measured thresholds of dissociative ionisation (of halomethanes, three hydrides and three carbonyls), ωB97M-V is off by a mean of 0.25 eV (2.1%), which passes the limit of 3% that was set beforehand, as do its trends."], "members": [{"member": "e⁻ + PBr → P⁺ + Br + 2 e⁻", "ωB97M-V": 13.0, "PBE0-D3(BJ)": 13.42, "r²SCAN-D4": 13.56, "B2GP-PLYP-D3(BJ)": 13.04, "CCSD(T)": 13.09}, {"member": "e⁻ + PCl2Br → PCl2⁺ + Br + 2 e⁻", "ωB97M-V": 11.07, "PBE0-D3(BJ)": 11.31, "r²SCAN-D4": 11.31, "B2GP-PLYP-D3(BJ)": 11.15, "CCSD(T)": 11.15}], "agreement": {"margin": 0.05, "all methods": {"on_each_member's_sign": {"agree": 2, "disagree": 0}, "on_each_pair's_order": {"agree": 1, "disagree": 0}}, "PBE0-D3(BJ) against ωB97M-V": {"on_each_member's_sign": {"agree": 2, "disagree": 0}, "on_each_pair's_order": {"agree": 1, "disagree": 0}, "mean_difference": 0.33, "mean_absolute_difference_as_percent_of_the_mean_size": 2.7, "mean_absolute_difference_in_changes_between_members_as_percent_of_their_mean_size": 9.3}, "r²SCAN-D4 against ωB97M-V": {"on_each_member's_sign": {"agree": 2, "disagree": 0}, "on_each_pair's_order": {"agree": 1, "disagree": 0}, "mean_difference": 0.4, "mean_absolute_difference_as_percent_of_the_mean_size": 3.3, "mean_absolute_difference_in_changes_between_members_as_percent_of_their_mean_size": 16.6}, "B2GP-PLYP-D3(BJ) against ωB97M-V": {"on_each_member's_sign": {"agree": 2, "disagree": 0}, "on_each_pair's_order": {"agree": 1, "disagree": 0}, "mean_difference": 0.06, "mean_absolute_difference_as_percent_of_the_mean_size": 0.5, "mean_absolute_difference_in_changes_between_members_as_percent_of_their_mean_size": 2.1}, "CCSD(T) against ωB97M-V": {"on_each_member's_sign": {"agree": 2, "disagree": 0}, "on_each_pair's_order": {"agree": 1, "disagree": 0}, "mean_difference": 0.085, "mean_absolute_difference_as_percent_of_the_mean_size": 0.7, "mean_absolute_difference_in_changes_between_members_as_percent_of_their_mean_size": 0.5}}}, {"quantity": "the threshold at 0 K of dissociative attachment, with the electron on what remains, in eV", "methods_and_checks": ["A threshold is the least energy that an electron has to bring for the parts at rest, with no barrier or resonance calculated, and a negative one means that the step gives out energy. Single points in PySCF, in a triple-zeta basis with diffuse functions (quadruple zeta for CCSD(T)), on ωB97X-D3(BJ) structures, with a shared spin–orbit shift and, unless the value is vertical, zero-point energy. A member may never have been made. Each ion has the lowest form that any start reached. Other isomers weren't searched for, and may lie lower. Thresholds of attachment aren't checked against measurements."], "members": [{"member": "e⁻ + PBr → P⁻ + Br", "ωB97M-V": 1.97, "PBE0-D3(BJ)": 2.14, "r²SCAN-D4": 2.18, "B2GP-PLYP-D3(BJ)": 2.04, "CCSD(T)": 1.92}, {"member": "e⁻ + PCl2Br → PCl2⁻ + Br", "ωB97M-V": 0.95, "PBE0-D3(BJ)": 1.14, "r²SCAN-D4": 1.2, "B2GP-PLYP-D3(BJ)": 1.02, "CCSD(T)": 0.92}], "agreement": {"margin": 0.05, "all methods": {"on_each_member's_sign": {"agree": 2, "disagree": 0}, "on_each_pair's_order": {"agree": 1, "disagree": 0}}, "PBE0-D3(BJ) against ωB97M-V": {"on_each_member's_sign": {"agree": 2, "disagree": 0}, "on_each_pair's_order": {"agree": 1, "disagree": 0}, "mean_difference": 0.18, "mean_absolute_difference_as_percent_of_the_mean_size": 12.3, "mean_absolute_difference_in_changes_between_members_as_percent_of_their_mean_size": 2.0}, "r²SCAN-D4 against ωB97M-V": {"on_each_member's_sign": {"agree": 2, "disagree": 0}, "on_each_pair's_order": {"agree": 1, "disagree": 0}, "mean_difference": 0.23, "mean_absolute_difference_as_percent_of_the_mean_size": 15.8, "mean_absolute_difference_in_changes_between_members_as_percent_of_their_mean_size": 3.9}, "B2GP-PLYP-D3(BJ) against ωB97M-V": {"on_each_member's_sign": {"agree": 2, "disagree": 0}, "on_each_pair's_order": {"agree": 1, "disagree": 0}, "mean_difference": 0.07, "mean_absolute_difference_as_percent_of_the_mean_size": 4.8, "mean_absolute_difference_in_changes_between_members_as_percent_of_their_mean_size": 0.0}, "CCSD(T) against ωB97M-V": {"on_each_member's_sign": {"agree": 2, "disagree": 0}, "on_each_pair's_order": {"agree": 1, "disagree": 0}, "mean_difference": -0.04, "mean_absolute_difference_as_percent_of_the_mean_size": 2.7, "mean_absolute_difference_in_changes_between_members_as_percent_of_their_mean_size": 2.0}}}]}